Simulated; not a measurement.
{"formula": "KBr", "space_group": "Fm-3m", "property": "band gap", "method": {"name": "HSE06, without phonons or spin–orbit coupling, but for the values that name the coupling", "program": "dft", "known_error": "In our tests on ten ionic halides to which it gave 4 to 6 eV, HSE06 was 1.1 to 2.6 eV narrower than the measured band gap."}, "notes": ["The change that spin–orbit coupling makes to the gap is from HSE06 made self-consistent with it."], "caution": "The crystal's structure or ground state is in some doubt; see the notes after the results.", "values": {"band_gap_eV": 5.68, "gap_type": "direct", "valence_top_at": "Γ", "conduction_bottom_at": "Γ", "least_direct_gap_eV": 5.68, "band_gap_with_spin_orbit_eV": 5.51, "least_direct_gap_with_spin_orbit_eV": 5.51}, "measured": ["The measured band gap is 7.4 eV, at an unstated temperature, taken here to be of the form with space group Fm-3m (quoted by Aguado et al., arXiv:cond-mat/9809176, 1998).", "The measured optical gap is 6.7 eV, at an unstated temperature, from the lowest absorption peak, taken here to be of the form with space group Fm-3m (quoted by Onishi and Fu, arXiv:2406.06783, 2024).", "A measured gap includes the effects of vibrations and of spin–orbit coupling, which usually narrow it, and an optical one is lower again by the exciton's binding. Where the gap is indirect, a value that isn't said to be direct or indirect may be the lowest direct gap.", "A measured optical gap includes the effect of vibrations, which usually narrow it, by as much as 1 eV in the widest gaps. The exciton's binding lowers it too, and only some calculations include that. It can lie above a calculated one where the gap is indirect or forbidden, or where it is read from a Tauc plot, which depends on the kind of transition that is assumed.", "Measured: band gap 7.4 eV (rock salt, mostly low-temperature values).", "Measured: band gap 7.5 eV (rock-salt, approximate).", "Measured: band gap 7.6 eV.", "Measured: band gap 7.5 eV (NaCl structure, approximate value).", "Measured: band gap 7.4 eV."], "structure": {"cell": {"a": 6.54}, "sites": [["K", "4a", 0, 0, 0], ["Br", "4b", 0.5, 0.5, 0.5]], "relaxed_in": "r²SCAN+rVV10", "starting_structure": "a measured one from the Crystallography Open Database"}, "ground_state": {"method": "r²SCAN+rVV10", "program": "dft", "energy_above_hull_meV_per_atom": 0, "band_gap_eV": 5.05, "magnetic_order": "none"}, "notes_on_the_results": {"notes": ["The remaining notes are on the crystal's structure and ground state.", "Learned potentials relaxed some other structures of this formula and put them higher, and DFT didn't calculate them, so one may still be lower."]}, "run_times": {"this_property": ["HSE06 single point (2 atoms, 4×4×4 k-mesh): 4 s on 16 vCPUs (AMD EPYC).", "r²SCAN+SOC single point with band energies (2 atoms, 5×5×5 k-mesh, with a search for the band edges over many further k-points): 6 s on 4 vCPUs (AMD EPYC).", "HSE06+SOC single point (2 atoms, 4×4×4 k-mesh): 8 s on 16 vCPUs (AMD EPYC).", "r²SCAN single point, 2 runs (2 atoms): 4 s (5×5×5 k-mesh) and 4 s (8×8×8 k-mesh) on 4 vCPUs (AMD EPYC).", "r²SCAN single point with band energies, 2 runs (2 atoms, 5×5×5 k-mesh): 3 s (bands at 2 k-points) and 4 s (bands at 47 k-points) on 4 vCPUs (AMD EPYC).", "Together these used 4.6 vCPU-minutes."]}}